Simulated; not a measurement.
{"layers_of": "N", "formula": "N", "series": "Only the coverage changes.", "face": "RuAl(110)", "about": "Part of a network of reactions for the thermal atomic layer deposition of RuAl on itself. The slab was cut from the crystal at rev-vdW-DF2's lattice (a = 2.993 Å), and is 6.3 Å thick, with its lowest 50% of atoms held and Al and Ru outermost. In rev-vdW-DF2 its surface energy is 42% above that of the lowest face that was tried, (100), at chemical potentials midway between those of the film's equilibria with its two neighbouring solids. In rev-vdW-DF2's tests of this slab with Cl, CO and an adatom, a finer k-mesh than the energies' moved an energy of adsorption by up to 0.007 eV (0.4%), a wider cell (where the site was the same) by 0.01 eV (0.6%), and more held layers by 0.05 eV (2.7%), where the percentages are of those energies' mean size. The clean slab has no moment in rev-vdW-DF2, but r²SCAN+rVV10 has a magnetic state that is 1 meV an atom lower, which isn't used.", "method": "Plane-wave PAW DFT in our DFT code. rev-vdW-DF2 made the structures and vibrations, from starts that learned potentials proposed, and r²SCAN+rVV10, optB88-vdW and RPBE are single points on those structures. optB88-vdW is close kin to rev-vdW-DF2, so their agreement shows little. RPBE has no dispersion, so it binds large fragments too weakly, to the slab and to each other. A star marks what is adsorbed. Energies are electronic, with no zero-point energy unless they say so. PET-MAD ran with D3 dispersion. The slab is Al32Ru32, with its lowest 32 atoms held, in a cell of 1.01 nm² by 22.5 Å, with a dipole correction. Its k-mesh is 2×2 shifted for structures and 3×3 for energies, which are extrapolated from a Gaussian smearing of 0.2 eV. Each energy had a search for lower electronic states. rev-vdW-DF2's also tested for a magnet, and the other methods have spin only where it found one. Each layer is the lowest that was found with every copy whole and touching the slab, and with no atom of the slab over about 1.8 Å from its site. It has to repeat with the cell, so an order that doesn't fit is missed. Copies may not come within bonding distance, of about 1.25 single bonds, except by metal, Si or B atoms, or as bare P. Nothing here tests a layer against breaking up, or against a compound of the film.", "known_errors": ["Against 9 binding energies of H, O and small molecules on Ru, Rh and Ir, derived from measurements, the mean absolute error was 0.33 eV (29% of the mean size) in rev-vdW-DF2, 0.49 (43%) in r²SCAN+rVV10, 0.33 (29%) in optB88-vdW and 0.29 (25%) in RPBE. In rev-vdW-DF2, all of them were too strong. RPBE's error is mostly that of NH₃ and two alkanes, which it binds too weakly or not at all. In rev-vdW-DF2, 7 differences between them of over 0.2 eV (0.61 on average) were 25% off, and 100% had the right sign. So rev-vdW-DF2 missed our pass mark (0.2 eV and 25%, with differences under 50% off and 85% right in sign). Trends between faces are barely tested. No measured case had a halogen, a precursor or a large ligand, or was on Mo or a compound.", "Against the 7 densest layers seen in vacuum on Ru and Rh, the mean absolute error was 0.10 of a layer (17% of the mean size) in rev-vdW-DF2, 0.14 (23%) in r²SCAN+rVV10, 0.10 (17%) in optB88-vdW and 0.08 (14%) in RPBE. Ours end where one more molecule binds by under 30 kT, partly at assumed temperatures, and Cl's and Br's were 56% and 31% too dense in rev-vdW-DF2, though slow sticking may limit the measured ones. Against 2 measured falls of binding with coverage on Ru, the mean absolute error was 0.18 eV (41% of the mean size) in rev-vdW-DF2, 0.15 (34%) in r²SCAN+rVV10, 0.18 (40%) in optB88-vdW and 0.07 (16%) in RPBE. So rev-vdW-DF2 met our pass mark (20% in the layers, and 0.2 eV and 50% in the falls). No measured case was of a large ligand, or on Mo or a compound.", "For 42 random fragments and faces, a search twice as long from another seed differed by 0.010 eV a copy on average over 216 counts (4% of their mean change with coverage), and 0.24 at worst, where no atom of the slab had moved by over 0.8 Å. Where one had, it was 0.037 eV a copy on average over 69 counts (11% of their mean change with coverage), and 0.23 at worst.", "In 54 random cases with no spin in the narrower cells, VASP's r²SCAN+rVV10 gave the changes in a copy's mean energy with coverage within 0.011 eV of this program's on average (2.4% of their mean size), and 0.05 eV at worst."], "search": "At each count the learned potential PET-MAD began 48 to 112 relaxations, of ordered and random arrangements and of changes to the lowest. Another learned potential also ranked the lowest, with short anneals. DFT relaxed up to 4 of each count, and a lower one may exist.", "reaction": "½ N2(g) → N*", "how_to_read": "A further copy's energy is the mean for those added since the row before. Structures have z from the clean slab's highest atom. Only the last listed copy vibrates, with everything else still, and it needn't be a typical one.", "clean_face_in_rev-vdW-DF2": {"sides_Å": [[10.37, 0.0], [-3.46, 9.77]], "repeats_of_its_smallest_cell": 8, "work_function_eV": 4.91, "highest_atoms_Å": "Al 6.91 6.11 -2.12; Al 1.73 6.11 -2.12; Al 5.18 3.67 -2.12; Al 8.64 1.22 -2.12; Al 0.00 3.67 -2.12; Al 3.46 1.22 -2.12; Al 3.46 8.55 -2.12; Al -1.73 8.55 -2.12; Ru 4.32 6.11 -2.13; Ru -0.86 6.11 -2.13; Ru 2.59 3.67 -2.13; Ru 6.05 1.22 -2.13; Ru 7.78 3.67 -2.13; Ru 0.86 1.22 -2.13; Ru 0.86 8.55 -2.13; Ru 6.05 8.55 -2.13; Al 5.18 7.33 0.00; Al 0.00 7.33 0.00; Al 3.46 4.89 0.00; Al 6.91 2.44 0.00; Al -1.72 4.88 0.00; Al 1.73 2.44 0.00; Al 5.18 0.00 0.00; Al 0.00 0.00 0.00; Ru 6.05 4.89 -0.03; Ru 0.87 4.89 -0.03; Ru 4.32 2.44 -0.03; Ru 7.78 0.00 -0.03; Ru -0.86 2.44 -0.03; Ru 2.59 0.00 -0.03; Ru 2.59 7.33 -0.03; Ru -2.59 7.33 -0.03"}, "layers": [{"copies": 1, "per_nm²": 1.0, "each_further_copy_eV": {"rev-vdW-DF2": -0.91, "r²SCAN+rVV10": -1.06, "optB88-vdW": -0.86, "RPBE": -0.46, "range": "0.60 eV, 73% of their mean size (0.20 eV without RPBE)", "signs": "agree"}, "in_rev-vdW-DF2": {"copies_by_their_bonds": {"N to 1 Al and 2 Ru": 1}, "bonds_to_the_slab_Å": {"N–Al": "2.03", "N–Ru": "1.86"}, "mean_bader_charge_e": -1.11, "work_function_eV": 5.04, "largest_move_of_a_slab_atom_Å": 0.19, "the_last_copy's_wavenumbers_cm-1": "286 548 588", "structure_Å": "N 4.74 3.98 1.06"}}, {"copies": 4, "per_nm²": 3.9, "each_further_copy_eV": {"rev-vdW-DF2": -0.79, "r²SCAN+rVV10": -0.95, "optB88-vdW": -0.74, "RPBE": -0.36, "range": "0.59 eV, 83% of their mean size (0.21 eV without RPBE)", "signs": "agree"}, "mean_of_all_copies_eV": {"rev-vdW-DF2": -0.82, "r²SCAN+rVV10": -0.98, "optB88-vdW": -0.77, "RPBE": -0.38}, "in_rev-vdW-DF2": {"copies_by_their_bonds": {"N to 1 Al and 2 Ru": 4}, "bonds_to_the_slab_Å": {"N–Al": "1.98 to 1.99", "N–Ru": "1.86 to 1.87"}, "to_the_nearest_other_copy_Å": "4.28", "mean_bader_charge_e": -1.12, "work_function_eV": 5.32, "largest_move_of_a_slab_atom_Å": 0.16, "the_last_copy's_wavenumbers_cm-1": "313 529 593", "structure_Å": "N -1.22 8.22 1.10; N -0.51 4.00 1.10; N 4.67 4.00 1.10; N 3.96 8.22 1.10"}}, {"copies": 6, "per_nm²": 5.9, "each_further_copy_eV": {"rev-vdW-DF2": -0.15, "r²SCAN+rVV10": -0.28, "optB88-vdW": -0.15, "RPBE": 0.4, "range": "0.68 eV, 278% of their mean size (0.13 eV without RPBE)", "signs": "differ, but only by RPBE's"}, "mean_of_all_copies_eV": {"rev-vdW-DF2": -0.6, "r²SCAN+rVV10": -0.74, "optB88-vdW": -0.56, "RPBE": -0.12}, "in_rev-vdW-DF2": {"copies_by_their_bonds": {"N to 1 Al and 2 Ru": 4, "N to 2 Al and 2 Ru": 2}, "bonds_to_the_slab_Å": {"N–Al": "1.92 to 1.95", "N–Ru": "1.87 to 1.95"}, "to_the_nearest_other_copy_Å": "3.41", "mean_bader_charge_e": -1.32, "work_function_eV": 5.27, "largest_move_of_a_slab_atom_Å": 0.46, "the_last_copy_is_bonded": "N to 1 Al and 2 Ru", "the_last_copy's_wavenumbers_cm-1": "391 524 601", "structure_Å": "N 0.50 2.87 1.11; N -1.23 7.76 1.11; N 3.46 1.22 0.71; N 1.73 6.11 0.71; N 4.69 4.46 1.11; N 2.96 9.35 1.11"}}, {"copies": 8, "per_nm²": 7.9, "each_further_copy_eV": {"rev-vdW-DF2": 0.03, "r²SCAN+rVV10": -0.04, "optB88-vdW": 0.03, "RPBE": 0.47, "range": "0.51 eV, 358% of their mean size (0.07 eV without RPBE)", "signs": "differ, but only by RPBE's"}, "mean_of_all_copies_eV": {"rev-vdW-DF2": -0.44, "r²SCAN+rVV10": -0.57, "optB88-vdW": -0.42, "RPBE": 0.03}, "in_rev-vdW-DF2": {"copies_by_their_bonds": {"N to 1 Al and 2 Ru": 6, "N to 2 Al and 2 Ru": 2}, "bonds_to_the_slab_Å": {"N–Al": "1.85 to 1.98", "N–Ru": "1.86 to 1.92"}, "to_the_nearest_other_copy_Å": "3.31 to 3.33", "mean_bader_charge_e": -1.3, "work_function_eV": 5.5, "largest_move_of_a_slab_atom_Å": 0.48, "the_last_copy_is_bonded": "N to 1 Al and 2 Ru", "the_last_copy's_wavenumbers_cm-1": "451 524 608", "structure_Å": "N 6.99 6.03 0.62; N 4.30 0.72 1.12; N 0.48 3.01 1.14; N 1.66 6.19 0.62; N -2.21 9.21 1.14; N 7.79 1.73 1.12; N 4.49 8.17 1.13; N 4.15 4.05 1.13"}}, {"copies": 9, "per_nm²": 8.9, "each_further_copy_eV": {"rev-vdW-DF2": 0.66, "r²SCAN+rVV10": 0.58, "optB88-vdW": 0.66, "RPBE": 1.4, "range": "0.82 eV, 99% of their mean size (0.08 eV without RPBE)", "signs": "agree"}, "mean_of_all_copies_eV": {"rev-vdW-DF2": -0.32, "r²SCAN+rVV10": -0.44, "optB88-vdW": -0.3, "RPBE": 0.18}, "in_rev-vdW-DF2": {"copies_by_their_bonds": {"N to 1 Al and 2 Ru": 6, "N to 2 Al and 2 Ru": 2, "N to 2 Al and 3 Ru": 1}, "bonds_to_the_slab_Å": {"N–Al": "1.84 to 1.91", "N–Ru": "1.87 to 2.13"}, "to_the_nearest_other_copy_Å": "2.67 to 3.36", "mean_bader_charge_e": -1.34, "work_function_eV": 5.58, "largest_move_of_a_slab_atom_Å": 0.56, "the_last_copy_is_bonded": "N to 1 Al and 2 Ru", "the_last_copy's_wavenumbers_cm-1": "415 542 619", "structure_Å": "N 6.90 6.01 0.69; N 4.33 0.66 1.13; N 0.52 3.04 1.09; N 1.74 6.21 0.69; N -0.86 6.11 0.11; N -2.24 9.18 1.09; N 7.77 1.78 1.13; N 4.50 8.23 1.17; N 4.14 3.99 1.17"}}, {"copies": 10, "per_nm²": 9.9, "each_further_copy_eV": {"rev-vdW-DF2": 1.49, "r²SCAN+rVV10": 1.46, "optB88-vdW": 1.48, "RPBE": 2.27, "range": "0.81 eV, 48% of their mean size (0.03 eV without RPBE)", "signs": "agree"}, "mean_of_all_copies_eV": {"rev-vdW-DF2": -0.14, "r²SCAN+rVV10": -0.25, "optB88-vdW": -0.12, "RPBE": 0.39}, "in_rev-vdW-DF2": {"copies_by_their_bonds": {"N to 1 Al and 2 Ru": 6, "N to 2 Al and 2 Ru": 2, "N to 2 Al and 3 Ru": 2}, "bonds_to_the_slab_Å": {"N–Al": "1.84 to 1.89", "N–Ru": "1.83 to 2.08"}, "to_the_nearest_other_copy_Å": "2.56 to 3.35", "mean_bader_charge_e": -1.36, "work_function_eV": 5.57, "largest_move_of_a_slab_atom_Å": 0.59, "the_last_copy_is_bonded": "N to 1 Al and 2 Ru", "the_last_copy's_wavenumbers_cm-1": "462 497 577", "structure_Å": "N 0.06 3.55 0.74; N 7.78 3.67 -0.06; N 4.29 7.98 1.15; N 7.67 1.45 1.22; N 2.59 3.67 0.02; N 5.12 3.78 0.74; N -2.56 9.13 1.15; N 7.88 5.88 1.23; N 1.18 6.75 1.09; N 4.00 0.58 1.09"}}, {"copies": 12, "per_nm²": 11.8, "mean_of_all_copies_eV": {"rev-vdW-DF2": -0.2, "r²SCAN+rVV10": -0.26, "optB88-vdW": -0.24, "RPBE": 0.35}, "in_rev-vdW-DF2": {"copies_by_their_bonds": {"N to 2 Al and 2 Ru": 5, "N to 2 Al and 3 Ru": 4, "N to 2 Al and 1 Ru": 2, "N to 1 Al and 2 Ru": 1}, "bonds_to_the_slab_Å": {"N–Al": "1.82 to 2.04", "N–Ru": "1.85 to 2.33"}, "to_the_nearest_other_copy_Å": "2.72 to 3.06", "copies_under_a_slab_atom": 6, "mean_bader_charge_e": -1.62, "work_function_eV": 4.5, "largest_move_of_a_slab_atom_Å": 1.64, "the_last_copy_is_bonded": "N to 2 Al and 1 Ru", "the_last_copy's_wavenumbers_cm-1": "465 491 582", "structure_Å": "N -0.90 5.97 0.11; N 4.40 6.22 0.11; N 1.00 8.74 0.92; N 2.50 3.50 0.93; N -0.30 3.76 1.59; N 3.79 8.46 1.57; N 6.93 6.10 1.47; N 1.57 0.69 1.40; N 6.24 8.37 0.03; N 7.66 3.77 0.08; N 9.10 1.03 1.12; N 5.45 1.81 1.42"}}, {"copies": 14, "per_nm²": 13.8, "mean_of_all_copies_eV": {"rev-vdW-DF2": -0.14, "r²SCAN+rVV10": -0.2, "optB88-vdW": -0.19, "RPBE": 0.43}, "in_rev-vdW-DF2": {"copies_by_their_bonds": {"N to 2 Al and 3 Ru": 6, "N to 2 Al and 2 Ru": 4, "N to 2 Al and 1 Ru": 2, "N to 1 Al and 2 Ru": 2}, "bonds_to_the_slab_Å": {"N–Al": "1.82 to 2.00", "N–Ru": "1.89 to 2.25"}, "to_the_nearest_other_copy_Å": "2.62 to 3.01", "copies_under_a_slab_atom": 6, "mean_bader_charge_e": -1.58, "work_function_eV": 4.62, "largest_move_of_a_slab_atom_Å": 1.31, "the_last_copy_is_bonded": "N to 2 Al and 3 Ru", "the_last_copy's_wavenumbers_cm-1": "406 500 675", "structure_Å": "N 3.73 8.38 1.44; N -0.25 3.87 1.44; N 7.72 3.73 0.08; N 5.57 1.60 1.41; N -1.62 8.71 1.22; N 6.90 6.09 1.44; N 4.40 6.08 0.08; N -0.99 6.19 0.10; N 1.01 8.74 0.20; N 3.11 3.34 1.41; N 1.43 6.37 1.24; N 8.98 1.03 1.24; N 6.17 8.46 0.10; N 0.99 1.42 0.20"}}, {"copies": 15, "per_nm²": 14.8, "mean_of_all_copies_eV": {"rev-vdW-DF2": -0.12, "r²SCAN+rVV10": -0.17, "optB88-vdW": -0.17, "RPBE": 0.47}, "in_rev-vdW-DF2": {"copies_by_their_bonds": {"N to 2 Al and 3 Ru": 7, "N to 2 Al and 2 Ru": 5, "N to 2 Al and 1 Ru": 2, "N to 1 Al and 2 Ru": 1}, "bonds_to_the_slab_Å": {"N–Al": "1.82 to 2.06", "N–Ru": "1.86 to 2.26"}, "to_the_nearest_other_copy_Å": "2.50 to 3.05", "copies_under_a_slab_atom": 7, "mean_bader_charge_e": -1.59, "work_function_eV": 4.67, "largest_move_of_a_slab_atom_Å": 1.38, "the_last_copy_is_bonded": "N to 2 Al and 3 Ru", "the_last_copy's_wavenumbers_cm-1": "406 548 651", "structure_Å": "N 3.71 8.32 1.42; N -0.26 3.85 1.47; N 7.82 3.66 0.10; N 5.54 1.48 1.67; N -1.70 8.72 1.23; N 5.59 2.79 -0.63; N 6.87 6.01 1.38; N 4.33 5.96 0.11; N -1.01 6.20 0.07; N 0.98 8.75 0.19; N 3.08 3.28 1.56; N 1.37 6.37 1.22; N 8.73 1.12 1.26; N 6.12 8.46 0.13; N 0.92 1.39 0.25"}}, {"copies": 16, "per_nm²": 15.8, "mean_of_all_copies_eV": {"rev-vdW-DF2": 0.73, "r²SCAN+rVV10": 0.73, "optB88-vdW": 0.64, "RPBE": 1.01}, "in_rev-vdW-DF2": {"copies_by_their_bonds": {"N to 1 Ru": 8, "N to 2 Al and 2 Ru": 8}, "bonds_to_the_slab_Å": {"N–Al": "1.82 to 1.84", "N–Ru": "1.60 to 2.23"}, "to_the_nearest_other_copy_Å": "3.00", "mean_bader_charge_e": -1.09, "work_function_eV": 6.04, "largest_move_of_a_slab_atom_Å": 1.7, "the_last_copy_is_bonded": "N to 2 Al and 2 Ru", "the_last_copy's_wavenumbers_cm-1": "317 466 699", "structure_Å": "N 4.23 9.84 3.26; N -2.50 7.27 3.26; N 5.96 4.95 3.26; N 0.78 4.95 3.26; N 9.59 2.38 3.26; N 4.41 2.38 3.26; N -0.95 9.84 3.26; N 2.68 7.27 3.26; N 7.78 3.66 1.15; N 0.87 1.22 0.98; N 6.05 8.55 1.15; N 0.87 8.55 1.15; N -0.86 6.11 0.99; N 4.32 6.11 0.99; N 2.59 3.66 1.15; N 6.05 1.22 0.99"}}], "denser_layers": "The search stopped once further copies bound over 3.5 eV more weakly than a lone one on PET-MAD. ", "unevenness": "In rev-vdW-DF2 these counts lie above patches of a thinner and a denser layer: 9 (0.41 eV a cell), 10 (1.66 eV a cell). Either the copies gather into islands, or the denser layer rebuilds the face, or the cell or the search missed a lower arrangement.", "lower_structures": ["In rev-vdW-DF2, with 14 in the cell, a start in which one of the slab's atoms left its site ended 0.37 eV a cell lower, so that layer is at best metastable."], "whether_the_methods_agree_on_further_copies": {"margin_eV": 0.05, "on_each_member's_sign": {"agree": 4, "disagree": 1, "too_close_to_tell": 1}, "on_each_pair's_order": {"agree": 15, "disagree": 0}}, "doubts": ["Some of these results are doubtful; see the notes after them."], "notes_on_the_results": {"doubts": ["With 12, 14, 15, 16 in the cell, atoms of the slab move by up to 1.7 Å, which the listed structures don't show. So those energies include a lifting of atoms or a rebuilding of the face, which wasn't searched for itself. They can lie several eV a cell above the lowest, so no further copy's energy is listed between such a row and the next."]}, "run_times": ["a search for a fragment's layers with the learned potential PET-MAD (80 atoms): 2,188 s on 16 vCPUs (Intel Xeon).", "anneals by molecular dynamics, and relaxations with a learned potential, and not DFT, 10 runs (65 to 80 atoms): 88 to 155 s each on one shared H100.", "relaxations with a learned potential, and not DFT, 10 runs (65 to 80 atoms): 1 to 4 s each on one shared H100.", "rev-vdW-DF2 relaxation of a slab in our DFT code, 34 runs (64 to 80 atoms): 22 to 211 s each on 16 vCPUs (AMD EPYC, Intel Xeon).", "rev-vdW-DF2 single point on a slab in our DFT code, with a search for lower electronic states, 12 runs (64 to 80 atoms): 40 to 1,113 s each on 16 vCPUs (AMD EPYC, Intel Xeon).", "r²SCAN+rVV10 single point on a slab in our DFT code, with a search for lower electronic states, 11 runs (64 to 80 atoms): 60 to 263 s each on 16 vCPUs (AMD EPYC, Intel Xeon).", "optB88-vdW single point on a slab in our DFT code, with a search for lower electronic states, 11 runs (64 to 80 atoms): 26 to 92 s each on 16 vCPUs (AMD EPYC, Intel Xeon).", "RPBE single point on a slab in our DFT code, with a search for lower electronic states, 11 runs (64 to 80 atoms): 17 to 60 s each on 16 vCPUs (AMD EPYC, Intel Xeon).", "rev-vdW-DF2 force constants of an adsorbate by finite differences in our DFT code, 10 runs (65 to 80 atoms): 46 to 276 s each on 16 vCPUs (AMD EPYC, Intel Xeon)."]}